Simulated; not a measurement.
{"formula": "Mg14FeAlO16", "space_group": "Pmmm", "property": "phonon spectrum", "method": {"name": "harmonic phonons by finite displacements in r²SCAN+U", "program": "Our DFT code for the forces and phonopy 4.13 for the interpolation, with our own scripts for the force constants and sums", "known_error": "In our tests of r²SCAN, 11 of 136 crystals with a measured structure had an imaginary mode, and in 7 crystals whose lowest mode was at 20i to 73i cm⁻¹, VASP's lay within 9 cm⁻¹ of it."}, "notes": ["The force constants are from frozen waves at 8 distinct wavevectors, on a superlattice that is at least 8 Å across.", "Its magnetic state has less symmetry than its space group, as has any distortion that comes with it, which can split modes, and where it makes two kinds of one named point, the softer is listed.", "The LO–TO splitting is from Born charges and ε∞ found by perturbation theory in our DFT code with PBEsol+U, on the crystal as relaxed in PBEsol+U, with a U of 3.5 eV on Fe, so the longitudinal modes and the highest frequency are less sure than the rest.", "The optical frequencies at Γ are without the shift of the longitudinal modes.", "The zone's boundary is listed only where a wave doubles the cell.", "But for a few atoms, the crystal's cell is nearly 16 copies of a smaller one.", "The smaller cell's bands and phonon branches are folded into this one's zone, so a gap may be direct, or a state or mode lie at Γ, only by that folding.", "The dispersion's lines are in the reciprocal axes of the conventional cell, and run from Γ up to the wave that doubles the primitive cell. A point with * is interpolated, which is least sure for the lowest branches, and can make a real mode imaginary. At ζ = 0 the longitudinal modes have their shift for that direction. On a superlattice under 10 Å across, a low mode with * can be off by half or more, as one was in our test of HfVGe. The moments make some equivalent directions unlike. Each line is only one of those, and its indices don't say which. Only the lowest and the highest modes are listed, and … stands for the rest.", "A negative frequency is an imaginary one.", "Wavevectors q are in the reciprocal axes of the conventional cell.", "The remaining notes are on the crystal's structure and ground state.", "In our tests on oxides, the gap in r²SCAN with a U missed measured ones by 0.5 eV on average, and was about as often too wide as too narrow.", "r²SCAN+U can choose the wrong magnetic order, or give one to a crystal that really has none."], "caution": "Some of these results are doubtful; see the notes after them.", "values": {"has_imaginary_modes": true, "most_imaginary_frequency_cm-1": -44, "most_imaginary_at": "q = (0, 0, 1/2)", "highest_frequency_cm-1": 778, "optical_frequencies_at_gamma_cm-1": [-43, 144, 147, 166, 189, 213, 219, 220, 224, 226, 227, 252, 256, 258, 262, 265, 275, 277, 287, 296, 296, 310, 314, 319, 320, 321, 327, 327, 330, 338, 342, 346, 348, 349, 357, 362, 368, 373, 374, 375, 378, 379, 379, 380, 397, 397, 399, 401, 409, 413, 414, 416, 416, 418, 419, 427, 430, 431, 433, 434, 436, 441, 447, 448, 449, 453, 457, 460, 462, 466, 468, 478, 479, 487, 487, 502, 505, 516, 519, 529, 534, 542, 561, 561, 579, 581, 584, 612, 612, 631, 635, 665, 688], "highest_longitudinal_frequency_at_gamma_cm-1": 767, "frequencies_at_zone_boundary_cm-1": {"q = (0, 0, 1/2)": [-44, 106, 110, 110, 114, 139, 173, 174, 181, 196, 200, 233, 233, 238, 248, 250, 252, 262, 266, 278, 283, 286, 288, 295, 303, 303, 318, 319, 320, 321, 324, 328, 338, 339, 348, 361, 362, 363, 366, 366, 370, 374, 384, 387, 390, 392, 395, 401, 401, 406, 406, 406, 407, 410, 411, 414, 422, 425, 426, 426, 428, 432, 436, 444, 446, 448, 450, 451, 452, 454, 458, 460, 461, 477, 487, 497, 499, 504, 513, 516, 529, 536, 538, 546, 553, 554, 555, 556, 556, 581, 602, 639, 640, 652, 687, 778], "q = (0, 1/2, 1/2)": [-43, 129, 131, 134, 144, 147, 161, 161, 171, 184, 188, 221, 223, 252, 253, 268, 268, 270, 278, 281, 287, 290, 293, 294, 295, 295, 296, 299, 303, 310, 311, 313, 333, 341, 346, 353, 357, 368, 372, 380, 380, 385, 387, 389, 390, 402, 403, 403, 406, 407, 408, 410, 412, 413, 414, 416, 416, 419, 422, 422, 423, 429, 433, 440, 442, 445, 446, 449, 451, 456, 456, 459, 470, 470, 471, 491, 507, 512, 512, 527, 530, 530, 531, 536, 548, 557, 559, 567, 577, 579, 581, 600, 671, 684, 694, 770], "q = (0, 1/2, 0)": [-41, 109, 109, 112, 122, 160, 165, 167, 175, 181, 214, 224, 227, 244, 253, 254, 261, 268, 268, 273, 277, 285, 292, 294, 304, 305, 306, 312, 314, 314, 325, 332, 350, 353, 353, 354, 360, 365, 366, 368, 368, 368, 379, 387, 392, 395, 398, 402, 404, 407, 408, 409, 409, 412, 415, 419, 419, 420, 423, 428, 430, 432, 435, 438, 441, 444, 448, 449, 451, 457, 460, 461, 472, 473, 482, 497, 497, 504, 511, 513, 520, 525, 533, 543, 548, 551, 554, 573, 573, 595, 625, 630, 671, 689, 692, 699], "q = (1/2, 0, 0)": [141, 164, 196, 201, 216, 220, 228, 239, 241, 245, 247, 260, 264, 265, 270, 271, 272, 273, 275, 281, 283, 291, 293, 294, 295, 306, 315, 317, 319, 320, 324, 327, 329, 338, 341, 349, 350, 354, 359, 361, 366, 367, 368, 374, 374, 374, 377, 377, 378, 378, 381, 384, 385, 395, 402, 409, 410, 411, 411, 415, 418, 418, 426, 427, 441, 446, 451, 454, 460, 462, 465, 474, 487, 492, 502, 503, 505, 525, 534, 549, 555, 564, 571, 573, 573, 585, 586, 588, 593, 598, 604, 609, 629, 634, 644, 682], "q = (1/2, 0, 1/2)": [142, 166, 174, 219, 230, 233, 233, 237, 240, 241, 246, 248, 259, 264, 270, 271, 275, 276, 278, 280, 280, 283, 287, 292, 293, 294, 302, 302, 305, 310, 316, 335, 336, 340, 348, 355, 362, 362, 363, 365, 365, 369, 372, 375, 382, 382, 382, 383, 388, 389, 392, 395, 395, 398, 399, 401, 402, 413, 416, 417, 422, 423, 428, 433, 437, 441, 443, 466, 466, 477, 482, 484, 484, 485, 486, 492, 502, 510, 514, 530, 533, 533, 549, 566, 566, 582, 586, 600, 603, 605, 612, 615, 626, 640, 644, 714], "q = (1/2, 1/2, 0)": [142, 168, 190, 211, 220, 228, 233, 235, 236, 252, 255, 255, 259, 264, 264, 269, 269, 270, 271, 280, 281, 282, 284, 286, 287, 289, 296, 302, 302, 309, 331, 342, 344, 345, 347, 357, 358, 358, 358, 359, 369, 371, 373, 375, 378, 386, 386, 388, 388, 393, 395, 397, 398, 407, 409, 411, 413, 415, 416, 420, 422, 424, 427, 430, 433, 434, 446, 459, 459, 470, 476, 476, 482, 484, 485, 489, 490, 498, 513, 525, 531, 543, 549, 569, 574, 578, 595, 596, 599, 604, 631, 635, 636, 637, 650, 682], "q = (1/2, 1/2, 1/2)": [142, 169, 180, 218, 219, 227, 232, 233, 238, 241, 246, 247, 248, 249, 256, 259, 262, 268, 271, 274, 276, 286, 287, 292, 296, 297, 307, 308, 319, 322, 325, 329, 330, 338, 349, 357, 366, 369, 373, 378, 380, 384, 384, 387, 390, 392, 393, 393, 393, 396, 399, 400, 402, 407, 409, 410, 414, 416, 418, 418, 420, 422, 436, 437, 437, 442, 442, 444, 445, 457, 457, 462, 464, 470, 478, 482, 489, 501, 509, 530, 540, 550, 554, 557, 558, 561, 572, 589, 590, 627, 632, 635, 636, 644, 646, 718]}, "dispersion_cm-1": {"(ζ, 0, 0)": {"ζ = 0": [0, 0, 0, 120, 144, 147, 166, 189, 213, 219, 222, 224, 226, 227, 252, 256, 258, "…", 612, 631, 635, 665, 688, 688], "ζ = 1/4*": [110, 117, 153, 167, 179, 180, 197, 214, 215, 230, 232, 241, 244, 246, 260, "…", 629, 631, 656, 673, 685], "ζ = 1/2": [141, 164, 196, 201, 216, 220, 228, 239, 241, 245, 247, 260, 264, 265, 270, "…", 609, 629, 634, 644, 682]}, "(0, ζ, 0)": {"ζ = 0": [-43, 0, 0, 0, 144, 147, 166, 189, 213, 219, 220, 225, 227, 230, 252, 256, 259, "…", 630, 635, 665, 688, 704], "ζ = 1/4*": [-42, 57, 62, 87, 139, 146, 170, 177, 184, 211, 224, 227, 236, 239, 247, "…", 625, 668, 669, 688, 704], "ζ = 1/2": [-41, 109, 109, 112, 122, 160, 165, 167, 175, 181, 214, 223, 227, 244, 253, "…", 630, 671, 689, 692, 699]}, "(0, 0, ζ)": {"ζ = 0": [-43, 0, 0, 0, 144, 147, 166, 189, 213, 219, 220, 224, 226, 227, 252, 256, 258, "…", 614, 631, 635, 665, 767], "ζ = 1/4*": [-43, 57, 58, 87, 142, 145, 150, 186, 191, 212, 227, 229, 231, 240, 245, "…", 634, 635, 644, 678, 773], "ζ = 1/2": [-44, 106, 110, 110, 114, 139, 173, 174, 181, 196, 200, 233, 233, 238, 248, 250, "…", 639, 640, 652, 687, 778]}}, "density_of_states": {"bin_width_cm-1": 40, "percent_of_modes": [0, 0, 1, 3, 3, 5, 9, 10, 8, 12, 16, 10, 5, 6, 5, 3, 2, 1, 0, 0], "percent_imaginary": 0.1}, "mean_frequency_cm-1": null, "zero_point_energy_meV_per_atom": null, "vibrational_entropy_J_per_K_mol_atoms": null, "isochoric_heat_capacity_J_per_K_mol_atoms": null}, "structure": {"cell": {"a": 4.194, "b": 8.402, "c": 8.45}, "sites": [["Mg", "1a", 0, 0, 0], ["Mg", "1c", 0, 0, 0.5], ["Mg", "2o", 0.5, 0.2514, 0], ["Mg", "2p", 0.5, 0.2504, 0.5], ["Mg", "2s", 0.5, 0, 0.2485], ["Mg", "2t", 0.5, 0.5, 0.2441], ["Mg", "4u", 0, 0.2525, 0.2453], ["Fe", "1e", 0, 0.5, 0], ["Al", "1g", 0, 0.5, 0.5], ["O", "1b", 0.5, 0, 0], ["O", "1d", 0.5, 0, 0.5], ["O", "1f", 0.5, 0.5, 0], ["O", "1h", 0.5, 0.5, 0.5], ["O", "2m", 0, 0.2378, 0], ["O", "2n", 0, 0.2631, 0.5], ["O", "2q", 0, 0, 0.2557], ["O", "2r", 0, 0.5, 0.2841], ["O", "4v", 0.5, 0.251, 0.2507]], "relaxed_in": "r²SCAN+U (U = 2.5 eV on Fe)", "starting_structure": "a calculated one from the Materials Project"}, "ground_state": {"method": "r²SCAN+U", "program": "our DFT code", "energy_above_hull_meV_per_atom": 86, "magnetic_order": "antiferromagnetic"}, "notes_on_the_results": {"notes": ["Those differ slightly, which adds to the error of any difference between the runs, and can by itself fail a check.", "There are imaginary modes at 4 of the 8 wavevectors that were calculated. The lowest calculated mode is 44i cm⁻¹ at q = (0, 0, 1/2). It has 70% of its kinetic energy on Al and 28% on O, and moves the atoms mostly along a. Al moves furthest. So the crystal would distort at 0 K, unless zero-point motion prevents it. Heat can make such a structure stable, which harmonic phonons can't show.", "The sums over the modes don't count as values, since they need every mode to be real. With every imaginary mode taken as a real one of the same size, the sums over the zone give a mean frequency of 392 cm⁻¹, a zero-point energy of 72.9 meV per atom, and at 298 K an entropy of 14.4 and a heat capacity of 18.5 J/(K·mol of atoms).", "The forces are those of its calculated antiferromagnetic order at 0 K.", "Its d or f orbitals are ordered, and how its modes split depends on which of their states the search found.", "The remaining notes are on the crystal's structure and ground state.", "The lowest calculated mixture of competing phases rests on the fitted energy of Fe, with which that metal's compounds are usually off by 0.1 eV for each of its atoms, and seldom by over 0.3. Alloys and other metal-rich compounds of Fe are left out in r²SCAN+U, and one of them might lower the mixture."]}, "run_times": {"this_property": ["Our DFT code, r²SCAN+U single point, 261 runs (spin-polarised): from 2.9 min (64 atoms, 96 k-points) to 86 min (128 atoms, 48 k-points) on 16 vCPUs, summing to 95 h.", "Our DFT code, r²SCAN+U single point, 9 runs (128 atoms, 48 k-points, spin-polarised): 12 to 42 min each on 32 vCPUs (Intel Xeon), summing to 3.5 h.", "Our DFT code, r²SCAN+U single point (64 atoms, 96 k-points, spin-polarised): 13 min on 16 vCPUs (Intel Xeon).", "Our DFT code, r²SCAN+U single point, 5 runs (128 atoms, 48 k-points, spin-polarised): 16 to 34 min each on 32 vCPUs (Intel Xeon), summing to 1.7 h.", "Our DFT code, PBEsol+U single point, 4 runs (64 atoms, spin-polarised): from 22 s (18 k-points) to 2.3 min (192 k-points) on 16 vCPUs (Intel Xeon), summing to 5.2 min.", "Our DFT code, PBEsol+U search for the lowest filling of the orbitals (64 atoms, 6 k-points, spin-polarised, light settings): 74 s on 16 vCPUs (Intel Xeon).", "Our DFT code, PBEsol+U relaxation (64 atoms, 36 k-points, spin-polarised, 6 steps): 48 s on 16 vCPUs (AMD EPYC).", "Our DFT code, PBEsol+U single point with band energies, 2 runs (64 atoms, 90 k-points, spin-polarised): 66 s (bands at 8 k-points) and 2.2 min (bands at 64 k-points) on 16 vCPUs (Intel Xeon).", "Our DFT code, PBEsol+U DFPT permittivity and Born charges with their ground state (64 atoms, 90 k-points, further k-points of its own for the field's response, spin-polarised): 6.1 min on 16 vCPUs (AMD EPYC).", "phonopy, phonon spectrum and thermal properties from given force constants (32 atoms): 41 s on 4 vCPUs (Intel Xeon).", "phonopy, phonon density of states from given force constants (32 atoms): 12 s on 4 vCPUs (Intel Xeon).", "phonopy, phonon dispersion from given force constants (32 atoms): 2 s on 4 vCPUs (Intel Xeon).", "Together these used 1702 vCPU-hours."]}}